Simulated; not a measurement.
{"formula": "FeSbO2", "space_group": "R-3m", "property": "magnetic moments under pressure", "method": {"name": "r²SCAN+U (U = 2.5 eV on Fe), from cells of slightly less and more volume with the shape and atoms relaxed, at 0 K", "program": "dft", "known_error": "In our tests of r²SCAN on three strongly magnetic metals, the net moment's fall with pressure was within 12% of the measured one in two of them, but three times too small in YFe₂, and in 29 crystals whose d ln m/d ln V was 1 or more, another meta-GGA found no magnetic order in half, and typically differed by a factor of two in the rest."}, "notes": ["The values leave out spin–orbit coupling.", "The remaining notes are on the crystal's structure and ground state.", "A non-collinear magnetic order, of which none was calculated, may be lower.", "r²SCAN+U can choose the wrong magnetic order, or give one to a crystal that really has none."], "caution": "Some of these results are doubtful; see the notes after them.", "structure": {"cell": {"a": 3.149, "c": 19.231}, "sites": [["Fe", "3a", 0, 0, 0], ["Sb", "3b", 0, 0, 0.5], ["O", "6c", 0, 0, 0.3866]], "relaxed_in": "r²SCAN+U (U = 2.5 eV on Fe)", "starting_structure": "a calculated one from the Alexandria database"}, "values": {"log_moment_slope_with_log_volume": 0.16, "hydrostatic_bulk_modulus_GPa": 143}, "ground_state": {"method": "r²SCAN+U", "program": "dft", "energy_above_hull_meV_per_atom": 191, "magnetic_order": "antiferromagnetic"}, "notes_on_the_results": {"notes": ["Those differ slightly, which adds to the error of any difference between the runs, and can by itself fail a check.", "With 2% less and more volume (steps of 0.02 in ln V), and the shape and atoms relaxed, in the same magnetic order, the pressure changes by +2.97 and −2.74 GPa, which is a bulk modulus of 143 GPa. Each 1% of volume changes a by 0.37% and c by 0.26%.", "The integral of the spin density's size, which is 1.15 μB per atom, changes by −0.33% when squeezed and by +0.32% when stretched, so d ln m/d ln V is 0.16.", "Its elastic constants didn't settle whether the structure is mechanically stable, and these results are for it with its symmetry kept.", "The remaining notes are on the crystal's structure and ground state.", "The crystal comes out as a metal with its U, which suits insulators: a U favours moments, and an order of charges or orbitals that would open a gap can be missed."]}, "run_times": {"this_property": ["r²SCAN+U relaxation in a fixed cell, 4 runs (8 atoms, 1,024 k-points, spin-polarised, 3 steps): 15 to 18 s each on 16 vCPUs (AMD EPYC), summing to 66 s.", "r²SCAN+U relaxation in a fixed cell (8 atoms, 1,024 k-points, spin-polarised, 3 steps): 53 s on 16 vCPUs (AMD EPYC).", "Together these used 32 vCPU-minutes."]}}